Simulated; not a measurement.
{"formula": "PdVSe5", "space_group": "Cmcm", "property": "electric field gradients and quadrupole couplings", "method": {"name": "r²SCAN+rVV10", "program": "dft", "known_error": "In our tests on 74 crystals, 83 quadrupole couplings of various elements lay typically 10% from the measured ones, and within 25% four times in five, though small ones can be far off."}, "notes": ["The gradients are for atoms at rest. Vzz is the tensor's principal value of largest size. A coupling is the size of eQVzz/h, for the isotope's tabulated quadrupole moment Q (Stone, IAEA, INDC(NDS)-0833, 2021). A site's number counts its element's sites in the structure's order."], "caution": "Some of these results are doubtful; see the notes after them.", "structure": {"cell": {"a": 3.366, "b": 12.386, "c": 14.233}, "sites": [["Pd", "4a", 0, 0, 0], ["V", "4c", 0, 0.4896, 0.25], ["Se", "4c", 0, 0.8388, 0.25], ["Se", "8f", 0, 0.0979, 0.1545], ["Se", "8f", 0, 0.3874, 0.0873]], "relaxed_in": "r²SCAN+rVV10", "starting_structure": "a guess, made by putting other elements into a known structure and scaling its cell"}, "values": {"sites": {"Pd": {"Vzz_1e21_V_per_m2": null}, "V": {"Vzz_1e21_V_per_m2": -2.93, "asymmetry": 0.05, "Vzz_axis": "along c", "isotope": "51V", "quadrupole_coupling_size_MHz": 3.69, "highest_NQR_line_MHz": 0.79}, "Se1": {"Vzz_1e21_V_per_m2": -16.1, "asymmetry": 0.67}, "Se2": {"Vzz_1e21_V_per_m2": 16.2, "asymmetry": 0.23}, "Se3": {"Vzz_1e21_V_per_m2": -17.8, "asymmetry": 0.22}}}, "ground_state": {"method": "r²SCAN+rVV10", "program": "dft", "energy_above_hull_meV_per_atom": 69, "magnetic_order": "none"}, "notes_on_the_results": {"notes": ["In 10²¹ V/m², Vzz comes out as −2.13 (asymmetry 0.49) at Pd. That isn't given as a value, since it's what is left of large parts that cancel, on which our codes have disagreed.", "By Löwdin's projections, V's d orbitals hold 3.84 electrons, and dxy + dx²−y² − (dxz + dyz)/2 − dz² is −0.23, with z along the axis of Vzz. These counts move charge from anions to cations, so they compare only between sites with like neighbours, and to about 0.03 electron. A positive imbalance makes Vzz more positive, but uneven p orbitals, which aren't counted, often outweigh it.", "At Se1, Se2 and Se3, a coarser mesh of k-points may change the gradient by up to a quarter, or by 0.04 × 10²¹ V/m² where it is small."]}, "run_times": {"this_property": ["r²SCAN+rVV10 single point with electric field gradients, 2 runs (14 atoms): 13 s (300 k-points) and 30 s (720 k-points) on 16 vCPUs (AMD EPYC).", "r²SCAN+rVV10 single point (14 atoms, 300 k-points): 22 s on 16 vCPUs (AMD EPYC).", "Together these used 17 vCPU-minutes."]}}